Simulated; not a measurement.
{"material": "amorphous SiO₂/largely crystalline HfO₂ with an oxide layer of 75% Ba and 25% Cs", "family": "dipole layers between amorphous silica and largely crystalline hafnia", "design": {"dopant": "Ba", "codopant": "Cs", "share": 25}, "added_cations_1e14_per_cm2": {"Ba": 5.44, "Cs": 1.81}, "method": "Learned potentials made this structure. NEP89 quenched the two films, and PET-MAD relaxed them, and then, with every mass set to 25 u, melted the middle of the stack at 5000 K, held it at 3200 K for 4.5 ps, cooled it to 1400 K in 9 ps and then to 100 K, and relaxed it. r²SCAN at 500 eV (PAW, Γ point, dipole correction) then relaxed it for up to 12 steps, towards 0.12 eV/Å. Atoms tagged 0 stayed where the potentials put them, and those tagged 2 moved as one body. The undoped stacks' and crystalline oxides' values were calculated beforehand in the DFT code, with the same PAW files. A threshold shift is the vacuum step of a blank, which is the same stack with a layer of HfO₂, less this stack's.", "check_against_measurements": "This method missed its check: for six elements, differences between mean shifts were 0.32 V off, where 0.25 was allowed and predicting no change gives 0.44. That supports a large change's direction, and not its size. The other quantities are unchecked. No measured shift was compared for Ba. No measured shift was compared for Cs.", "limits": "There is no silicon channel, gate metal or fixed charge, and the layer was put at the interface by hand. The potentials have no explicit long-range electrostatics. PET-MAD's energies favour large dipoles more than r²SCAN's do, so it probably exaggerates differences between layers. The slab's free faces can set its gap. The melt's height is fixed by an assumed volume for each oxide, which the added thickness mostly repeats.", "note": "This is one small glass. Its step scatters from glass to glass by 0.6 to 1.2 V, depending on the layer, so only the mean of many is a prediction. A state's shares are as the DFT code divides it among the atoms, and another division would give other shares.", "zero_of_the_shifts": "The blank only adds HfO₂ to HfO₂, which should shift nothing, yet its vacuum step lies 0.26 ± 0.05 V from that of the stack with no layer, for an unknown cause. So the zero of these shifts is unsure by about that much, and those from the blank were mostly more negative than the measured ones.", "threshold_shift_of_all_cells_V": {"mean": -1.542, "standard_error": 0.089, "cells": 127, "mean_from_the_stack_with_no_layer": -1.273}, "r2SCAN": {"vacuum_step_hafnia_less_silica_eV": 0.612, "slab_gap_eV": 3.321, "highest_filled_state_shares": {"O": 0.96, "Si": 0.0, "Hf": 0.04, "Cs": 0.0, "Ba": 0.0}, "lowest_empty_state_shares": {"O": 0.66, "Si": 0.19, "Hf": 0.02, "Cs": 0.03, "Ba": 0.1}, "threshold_shift_V": -2.998, "largest_force_left_eV_per_angstrom": 0.11, "dopants": {"Ba": {"effective_coordination_number": 5.16, "oxygen_bond_angstrom": 2.701, "share_of_its_oxygens_on_Si": 0.4, "share_of_its_oxygens_on_Hf": 0.72}, "Cs": {"effective_coordination_number": 7.17, "oxygen_bond_angstrom": 3.122, "share_of_its_oxygens_on_Si": 0.43, "share_of_its_oxygens_on_Hf": 0.64}}, "Si_O_Si_bridges": 43, "oxygens_on_one_Si": 10, "O_O_bonds": 0}, "structure_from_the_learned_potentials": {"cell_angstrom": [10.5, 10.5, 30.0], "elements": "O Si Si Si O O O Si O O O Si Si O Si O Si Si Si O Si O O Si O O O Si Si O O O O O Si O O Si O O Si O O O O Si O O Si O O O O Si O Si O O O Si Si O O Si O O O O O O O O Hf O O Hf O O O O Hf O O Hf Hf O Hf O O O Hf O Hf O O O O O Hf O Hf O O O Hf O O Hf O O Hf Hf O O Hf O O O O Hf Hf O O O O Hf O Hf O O Hf O O O Hf O O O Hf O Hf O O Hf Cs Ba Ba O O O Cs O O Ba Ba Ba Ba O O", "tags": "111000111110010001101110010110011100010110000011001010110000011100100001212122111212211222111112212121112212111121222211221111222212112222221121111111111111111", "positions_angstrom": [[0.278, 5.275, 12.364], [6.053, 4.301, 10.506], [6.518, 7.088, 9.238], [1.159, 3.825, 6.03], [6.919, 7.622, 6.046], [6.469, 1.469, 6.267], [10.391, 4.169, 9.983], [0.274, 3.912, 11.561], [10.034, 0.056, 12.449], [7.857, 0.973, 11.215], [4.353, 9.665, 11.388], [8.874, 3.632, 6.356], [10.361, 4.846, 8.531], [4.072, 2.455, 12.871], [3.841, 4.795, 5.834], [1.033, 4.197, 7.617], [7.846, 0.888, 6.945], [7.062, 1.404, 9.845], [4.182, 0.109, 10.083], [4.77, 3.497, 5.435], [8.87, 5.713, 15.099], [10.091, 1.06, 10.05], [2.008, 0.846, 12.85], [8.081, 8.376, 6.93], [1.217, 0.791, 8.267], [10.318, 6.402, 15.464], [1.856, 8.238, 7.448], [1.141, 10.067, 12.319], [0.567, 10.442, 9.446], [8.982, 2.022, 6.649], [10.392, 9.069, 8.9], [6.906, 5.646, 9.992], [6.921, 8.98, 12.35], [7.951, 6.422, 14.025], [2.26, 1.358, 7.164], [3.602, 4.779, 7.433], [3.718, 9.927, 8.658], [9.422, 1.245, 11.499], [2.317, 4.683, 5.242], [6.975, 3.02, 10.085], [4.817, 3.857, 13.426], [7.567, 8.204, 8.489], [1.594, 2.268, 6.016], [10.159, 4.002, 5.404], [4.715, 6.122, 5.512], [6.066, 3.047, 6.318], [5.733, 4.361, 12.094], [5.598, 0.799, 9.803], [0.318, 7.854, 7.923], [0.245, 6.421, 8.697], [1.426, 9.854, 10.709], [8.157, 9.908, 6.389], [1.798, 3.248, 11.659], [4.162, 3.597, 8.376], [9.762, 2.71, 12.079], [5.495, 8.518, 11.849], [7.372, 3.883, 5.794], [3.384, 2.216, 7.977], [7.768, 0.681, 8.53], [3.17, 9.232, 7.281], [5.41, 7.195, 6.522], [4.485, 4.144, 9.883], [8.168, 5.796, 16.621], [2.797, 2.002, 11.981], [5.585, 6.609, 8.037], [2.811, 0.039, 6.388], [3.218, 1.338, 10.566], [9.612, 7.793, 6.803], [8.996, 4.578, 7.678], [4.389, 8.449, 6.59], [5.712, 3.369, 7.89], [5.644, 7.827, 10.344], [4.198, 0.009, 24.33], [9.299, 5.94, 19.323], [5.67, 0.01, 22.945], [3.003, 10.416, 20.609], [2.905, 8.766, 24.702], [8.19, 7.008, 22.75], [1.642, 8.979, 21.074], [1.577, 5.032, 20.934], [0.659, 1.764, 18.361], [8.194, 3.509, 22.752], [1.692, 0.183, 19.074], [4.198, 3.509, 24.332], [6.782, 5.262, 23.236], [6.358, 6.987, 19.058], [0.107, 9.253, 19.752], [5.665, 7.01, 22.942], [0.099, 1.759, 24.753], [0.098, 8.76, 24.755], [8.209, 3.446, 16.728], [0.889, 8.154, 18.251], [0.284, 4.584, 19.46], [6.422, 9.703, 17.698], [5.739, 3.617, 14.708], [2.945, 0.01, 22.744], [5.346, 8.758, 24.758], [9.551, 0.385, 18.858], [9.45, 3.509, 24.333], [9.409, 8.86, 16.276], [1.532, 5.264, 23.231], [1.986, 3.264, 18.828], [10.13, 2.826, 20.036], [8.006, 1.458, 16.684], [1.535, 1.761, 23.229], [0.414, 7.012, 22.94], [6.852, 3.841, 18.189], [6.785, 1.759, 23.238], [2.296, 1.775, 21.087], [3.283, 7.32, 16.561], [9.764, 6.992, 17.494], [8.073, 7.195, 20.55], [5.67, 3.51, 22.945], [9.925, 3.474, 17.61], [1.534, 8.762, 23.228], [0.419, 0.011, 22.939], [0.096, 5.261, 24.755], [5.343, 5.261, 24.758], [9.564, 8.379, 21.096], [3.037, 3.583, 20.58], [9.448, 7.01, 24.332], [8.196, 0.003, 22.752], [3.847, 5.455, 19.104], [8.739, 8.377, 18.709], [1.281, 8.71, 13.113], [5.627, 8.926, 19.363], [2.943, 3.512, 22.748], [9.453, 0.007, 24.331], [8.156, 5.262, 24.706], [8.159, 1.762, 24.707], [2.72, 6.963, 18.331], [2.903, 5.266, 24.701], [6.752, 8.704, 21.025], [4.966, 3.369, 20.248], [6.783, 8.76, 23.235], [2.938, 7.019, 22.746], [0.417, 3.512, 22.94], [2.906, 1.762, 24.701], [4.195, 7.012, 24.33], [5.346, 1.759, 24.758], [5.822, 5.05, 19.435], [4.881, 0.205, 20.032], [8.156, 8.759, 24.708], [8.349, 10.044, 17.415], [6.71, 0.865, 13.968], [2.681, 6.461, 11.969], [7.848, 2.197, 20.219], [6.989, 5.351, 21.038], [9.055, 4.082, 14.974], [3.68, 8.483, 19.311], [4.599, 1.815, 17.399], [1.18, 1.46, 16.517], [4.716, 7.579, 12.889], [5.47, 6.553, 15.123], [9.112, 7.679, 12.318], [1.455, 9.374, 15.776], [1.297, 4.146, 15.578], [1.019, 5.715, 17.863], [3.638, 4.915, 13.769]]}, "structure_after_r2SCAN": {"cell_angstrom": [10.5, 10.5, 30.0], "elements": "O Si Si Si O O O Si O O O Si Si O Si O Si Si Si O Si O O Si O O O Si Si O O O O O Si O O Si O O Si O O O O Si O O Si O O O O Si O Si O O O Si Si O O Si O O O O O O O O Hf O O Hf O O O O Hf O O Hf Hf O Hf O O O Hf O Hf O O O O O Hf O Hf O O O Hf O O Hf O O Hf Hf O O Hf O O O O Hf Hf O O O O Hf O Hf O O Hf O O O Hf O O O Hf O Hf O O Hf Cs Ba Ba O O O Cs O O Ba Ba Ba Ba O O", "tags": "111000111110010001101110010110011100010110000011001010110000011100100001212122111212211222111112212121112212111121222211221111222212112222221121111111111111111", "positions_angstrom": [[0.262, 5.254, 12.397], [6.123, 4.293, 10.463], [6.512, 7.088, 9.243], [1.159, 3.825, 6.03], [6.919, 7.622, 6.046], [6.469, 1.469, 6.267], [10.359, 4.178, 9.972], [0.256, 3.932, 11.536], [10.036, 0.094, 12.447], [7.816, 1.013, 11.234], [4.406, 9.741, 11.317], [8.874, 3.632, 6.356], [10.361, 4.846, 8.531], [4.043, 2.53, 12.802], [3.841, 4.795, 5.834], [1.033, 4.197, 7.617], [7.846, 0.888, 6.945], [7.077, 1.434, 9.831], [4.189, 0.178, 10.034], [4.77, 3.497, 5.435], [8.245, 5.449, 14.618], [10.045, 1.058, 10.044], [2.018, 0.906, 12.8], [8.081, 8.376, 6.93], [1.217, 0.791, 8.267], [9.656, 6.227, 14.986], [1.856, 8.238, 7.448], [1.137, 10.123, 12.299], [0.54, 10.454, 9.445], [8.982, 2.022, 6.649], [10.392, 9.069, 8.9], [6.936, 5.654, 9.96], [6.954, 8.982, 12.097], [7.352, 6.224, 13.578], [2.26, 1.358, 7.164], [3.602, 4.779, 7.433], [3.718, 9.927, 8.658], [9.385, 1.262, 11.504], [2.317, 4.683, 5.242], [7.076, 3.056, 9.985], [4.919, 3.858, 13.357], [7.567, 8.204, 8.489], [1.594, 2.268, 6.016], [10.159, 4.002, 5.404], [4.715, 6.122, 5.512], [6.066, 3.047, 6.318], [5.866, 4.242, 12.048], [5.575, 0.925, 9.736], [0.318, 7.854, 7.923], [0.245, 6.421, 8.697], [1.426, 9.899, 10.698], [8.157, 9.908, 6.389], [1.788, 3.297, 11.588], [4.162, 3.597, 8.376], [9.778, 2.72, 12.06], [5.482, 8.519, 11.758], [7.372, 3.883, 5.794], [3.384, 2.216, 7.977], [7.768, 0.681, 8.53], [3.17, 9.232, 7.281], [5.41, 7.195, 6.522], [4.531, 4.132, 9.874], [7.533, 5.549, 16.133], [2.786, 2.062, 11.915], [5.585, 6.609, 8.037], [2.811, 0.039, 6.388], [3.202, 1.387, 10.508], [9.612, 7.793, 6.803], [8.996, 4.578, 7.678], [4.389, 8.449, 6.59], [5.712, 3.369, 7.89], [5.513, 7.747, 10.299], [3.443, -0.234, 23.732], [8.588, 5.735, 18.793], [4.915, -0.232, 22.347], [2.303, 10.166, 20.016], [2.15, 8.524, 24.104], [7.435, 6.766, 22.153], [0.898, 8.769, 20.492], [0.837, 4.819, 20.36], [-0.08, 1.562, 17.899], [7.438, 3.267, 22.154], [1.015, -0.078, 18.434], [3.443, 3.267, 23.735], [6.027, 5.02, 22.639], [5.58, 6.722, 18.38], [-0.648, 9.043, 19.25], [4.91, 6.768, 22.345], [-0.656, 1.517, 24.155], [-0.657, 8.518, 24.158], [7.385, 3.201, 16.118], [0.175, 7.914, 17.792], [-0.468, 4.338, 18.918], [5.696, 9.319, 16.985], [5.782, 3.371, 14.631], [2.19, -0.232, 22.146], [4.591, 8.516, 24.16], [8.826, 0.149, 18.325], [8.695, 3.267, 23.735], [8.75, 8.704, 15.675], [0.776, 5.022, 22.633], [1.251, 3.075, 18.259], [9.444, 2.573, 19.555], [7.266, 1.205, 16.244], [0.78, 1.519, 22.632], [-0.341, 6.77, 22.342], [6.12, 3.622, 17.645], [6.03, 1.517, 22.64], [1.576, 1.528, 20.442], [2.655, 7.15, 16.244], [9.111, 6.764, 16.98], [7.339, 6.956, 19.986], [4.915, 3.268, 22.348], [9.143, 3.215, 17.13], [0.779, 8.52, 22.63], [-0.336, -0.231, 22.341], [-0.658, 5.019, 24.158], [4.588, 5.018, 24.161], [8.794, 8.161, 20.553], [2.318, 3.369, 20.015], [8.693, 6.768, 23.735], [7.441, -0.239, 22.154], [3.088, 5.177, 18.65], [8.01, 8.146, 18.13], [1.29, 8.776, 13.107], [4.888, 8.674, 18.752], [2.188, 3.27, 22.151], [8.698, -0.235, 23.734], [7.401, 5.02, 24.108], [7.404, 1.52, 24.11], [1.984, 6.706, 17.946], [2.148, 5.023, 24.104], [5.996, 8.456, 20.391], [4.241, 3.095, 19.672], [6.028, 8.518, 22.638], [2.183, 6.777, 22.149], [-0.338, 3.27, 22.342], [2.151, 1.52, 24.103], [3.44, 6.769, 23.733], [4.592, 1.517, 24.161], [5.084, 4.796, 18.886], [4.168, -0.013, 19.324], [7.401, 8.517, 24.111], [7.643, 9.787, 16.866], [5.94, 0.497, 13.772], [2.636, 6.537, 12.156], [7.125, 1.98, 19.621], [6.248, 5.13, 20.451], [8.522, 3.857, 14.487], [2.96, 8.221, 18.915], [3.871, 1.679, 16.89], [0.482, 1.332, 16.041], [4.668, 7.791, 12.925], [5.189, 6.782, 15.276], [9.061, 7.806, 12.753], [1.017, 9.367, 15.717], [0.563, 3.846, 15.214], [0.308, 5.492, 17.351], [3.86, 4.993, 13.732]]}, "run_times": ["melt and quench of 2 cells with the learned potential PET-MAD, 64 runs (159 atoms): 1,975 to 6,452 s each on 4 vCPUs (AMD EPYC, Intel Xeon).", "r²SCAN relaxation, 127 runs (159 atoms): 155 to 1,009 s each on 16 vCPUs (AMD EPYC, Intel Xeon).", "HSE06 single point, 4 runs (159 atoms): 439 to 896 s each on 16 vCPUs (AMD EPYC, Intel Xeon).", "r²SCAN relaxation (159 atoms): 468 s on 16 vCPUs (AMD EPYC)."]}